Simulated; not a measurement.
{"formula": "RhSbF6", "space_group": "Fm-3m", "property": "band gap", "method": {"name": "HSE06, without phonons or spin–orbit coupling, but for the values that name the coupling", "program": "dft", "known_error": "In our tests on 13 compounds of Ru, Rh or Os without moments, to which it gave under 2.3 eV, HSE06's gap was always wider than the measured one, by 0.35 eV on average."}, "notes": ["If this gap lies between the filled and the empty d levels of Rh, excitations within that shell can absorb light far below it.", "The change that spin–orbit coupling makes to the gap is from HSE06 made self-consistent with it.", "Coordinates of k are in the reciprocal axes of the conventional cell."], "values": {"band_gap_eV": 2.97, "gap_type": "direct", "valence_top_at": "L", "conduction_bottom_at": "L", "least_direct_gap_eV": 2.97, "band_gap_with_spin_orbit_eV": 2.93, "least_direct_gap_with_spin_orbit_eV": 2.93}, "structure": {"cell": {"a": 8.281}, "sites": [["Rh", "4a", 0, 0, 0], ["Sb", "4b", 0.5, 0.5, 0.5], ["F", "24e", 0.241, 0, 0]], "relaxed_in": "r²SCAN", "starting_structure": "a calculated one from the Alexandria database"}, "ground_state": {"method": "r²SCAN", "program": "dft", "energy_above_hull_meV_per_atom": 118, "band_gap_eV": 1.92, "band_gap_with_spin_orbit_eV": 1.79, "magnetic_order": "none"}, "notes_on_the_results": {"notes": ["The conduction bands are as low at a point near k = (0.5, 0.5, 0), to within 0.01 eV."]}, "run_times": {"this_property": ["HSE06 single point with band energies, 2 runs (8 atoms): 4 s (3×3×3 k-mesh, bands at 3 k-points) and 11 s (4×4×4 k-mesh, bands at 2 k-points) on 16 vCPUs (AMD EPYC).", "HSE06+SOC single point with band energies (8 atoms, 3×3×3 k-mesh, bands at 3 k-points): 30 s on 16 vCPUs (AMD EPYC).", "Together these used 12 vCPU-minutes."]}}